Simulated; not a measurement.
{"formula": "Hf4CuAg", "space_group": "P4/mmm", "property": "optical response and colour of a metal", "method": {"name": "r²SCAN", "program": "dft", "known_error": "In our tests on 21 metals, its reflectance near 633 nm missed the measured one by 4 percentage points in the median, but by 19 to 28 in copper, TiN and AuAl₂, and in an earlier test by 38 in VN."}, "notes": ["The spectrum is that of independent particles, without local fields or spin–orbit coupling. The free electrons' damping isn't calculated, but taken as 0.1 eV. The transitions between bands are smeared by 0.1 eV, and their lifetimes, which would smooth peaks and dips, are left out.", "A reflectance is a flat surface's at normal incidence, and the colour is that of its mirror reflection in daylight. They and ε are means over polarisations. The film is free-standing and has that mean ε, and the sunlight is AM1.5G. The sphere is far smaller than the wavelength, and a value for a range is a mean over photon energy. The dip is the lowest clear local minimum from 390 to 750 nm, and its place is only rough.", "The lowest plasmon is taken as the first energy at which ε₁ rises through zero with an ε₂ under 2, or under 5 if that zero is sharp. The strongest peak of energy loss can lie far higher. Over 8 eV ε₁ often grazes zero, so the plasmon can be many eV wide, and another zero could have counted. Its energy hasn't been tested against measurement."], "structure": {"cell": {"a": 3.182, "c": 11.548}, "sites": [["Hf", "2g", 0, 0, 0.3283], ["Hf", "2h", 0.5, 0.5, 0.1494], ["Cu", "1a", 0, 0, 0], ["Ag", "1d", 0.5, 0.5, 0.5]], "relaxed_in": "r²SCAN", "starting_structure": "a calculated one from the Alexandria database"}, "values": {"unscreened_plasma_energy_of_free_electrons_eV": 3.15, "least_unscreened_plasma_energy_over_polarisations_eV": 2.43, "polarisation_of_plasmon_and_onset": "across c", "lowest_plasmon_eV": 13.64, "interband_onset_eV": null, "reflectance_percent": {"450 nm": 54, "550 nm": 51, "633 nm": 51, "650 nm": 51}, "permittivity_at_633_nm": {"ε1": 2.7, "ε2": 19}, "dip_in_reflectance": {"wavelength_nm": 580, "reflectance_percent": 50}, "interband_ε2": {"0.5 eV": 61, "0.75 eV": 43, "1 eV": 36, "1.25 eV": 27, "1.5 eV": 25, "2 eV": 18, "3 eV": 20, "5 eV": 7.6}, "colour_CIELAB": {"L*": 77, "a*": 0, "b*": -3, "C*": 3}, "sunlight_absorbed_by_an_opaque_piece_percent": 44, "daylight_through_a_10_nm_film_percent": 22, "width_of_hyperbolic_range_eV": 0.0, "absorption_of_a_small_sphere_in_water_um2_per_um3": {"400 to 700 nm": 12, "700 to 1350 nm": 5.1}, "mean_interband_ε2_from_800_to_2500_nm": 37}, "ground_state": {"method": "r²SCAN", "program": "dft", "energy_above_hull_meV_per_atom": 1, "magnetic_order": "none"}, "notes_on_the_results": {"notes": ["The free electrons' plasma energy is 3.15 eV (3.5 across c and 2.4 along c). The plasmon is given for light polarised across c, where the crystal conducts best. That polarisation's ε₁ first rises through zero at 0.58 eV, but with an ε₂ of 44 that is too damped to count as a plasmon. The lowest zero that is sharp, or has little loss, is the plasmon at 13.64 eV.", "Up to 8 eV, the mean ε₂ of the transitions between bands has a local peak of 8.9 at 5.4 eV. For light polarised across c, the ε₂ of the transitions between bands is already over 1 at 0.3 eV, the lowest energy that is looked at, so no onset is given. A clear window, in which it stays under 1 just above the plasmon, is looked for only where the plasmon lies under 5 eV.", "At 633 nm, by axis, ε is 6.7 + 17i across c and −5.3 + 22i along c. Depending on the polarisation, it reflects 46% across c and 60% along c, a contrast of 14 points.", "The absorption of a small sphere of it in water has no strong, clear peak between 0.5 and 5 eV, but rises to 56 μm² per μm³ by 5 eV. The sphere's plasmon needs ε₁ near −3.5 and a small ε₂.", "From 1.80 eV to 2.60 eV, ε₁ is negative for one polarisation and positive for another, and that is the widest of several such stretches. But to count as hyperbolic it has to be larger in size than ε₂ in both, and no such range is 0.05 eV wide. Within that stretch it comes nearest at 2.00 eV, where ε is 7.4 + 17i across c and −5.0 + 20i along c."]}, "run_times": {"this_property": ["r²SCAN single point with independent-particle optics (6 atoms, 512 k-points, 128-point k-mesh for the optics, 127 bands, k·p interpolation between the k-points): 65 s on 4 vCPUs (AMD EPYC)."]}}